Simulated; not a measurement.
{"formula": "Tl2Te3O7", "space_group": "P-1", "property": "orbital make-up of the electronic states", "method": {"name": "r²SCAN, with Löwdin's projections of the states", "program": "our DFT code", "known_error": "In our tests on 61 crystals, our DFT code and VASP agreed within 0.05 eV on a centre and 1 point on a share nine times in ten, but another choice of orbitals often changes a share by 10 to 60% of itself, and typically moves a centre by 0.1 eV, or by 0.3 for an early metal's d and 0.7 for a metal's p."}, "notes": ["Our DFT code projects the states on free atoms' orbitals, made orthogonal by Löwdin's method, and our own script averages over energy, so counts and shares are approximate.", "A shell's centre is the mean energy of the middle 80% of its filled states, over all its element's atoms, and its marks are the means around their 10% and 90% points. Its count includes its share of the bonds, so a formally empty shell has one too.", "What a shell has below the lowest energy that is counted, as in the 2s bands of N, O and F, is left out, so its count can be short.", "Energies are from the valence-band top, and states are counted down to −12 eV, or −17 for Tl 6s and Te 5s. A shell may have gaps between its marks, so its centre is a mean and needn't be a level. Weight in a distant band can pull a mark far out, and the centre too.", "The shares of the highest filled and the lowest empty state are means over any states that are degenerate with them. Those within 0.3 eV can differ, since a flatter band nearby can outweigh that state.", "The rest of the states lies in shells that aren't named, such as most elements' outer s, or in no orbital, as between the atoms.", "These states are calculated without spin–orbit coupling, which would split Te 5p and Tl 6p.", "The remaining notes are on the crystal's structure and ground state.", "The gap in r²SCAN is typically 20 to 30% too narrow, by our tests."], "structure": {"cell": {"a": 6.881, "b": 7.507, "c": 10.036, "alpha": 92.34, "beta": 108.75, "gamma": 113.09}, "sites": [["Tl", "2i", 0.1132, 0.3522, 0.1719], ["Tl", "2i", 0.2964, 0.5448, 0.5661], ["Te", "2i", 0.1309, 0.8529, 0.232], ["Te", "2i", 0.264, 0.0134, 0.6638], ["Te", "2i", 0.4882, 0.7104, 0.9843], ["O", "2i", 0.0517, 0.9691, 0.3669], ["O", "2i", 0.1081, 0.7431, 0.6294], ["O", "2i", 0.1544, 0.647, 0.32], ["O", "2i", 0.2354, 0.6543, 0.032], ["O", "2i", 0.3242, 0.0334, 0.8673], ["O", "2i", 0.349, 0.4009, 0.8782], ["O", "2i", 0.4428, 0.0379, 0.3097]], "relaxed_in": "r²SCAN", "starting_structure": "a calculated one from the Materials Project"}, "values": {"filled_shells": {"Tl 6s": {"electrons_per_atom": 1.8, "centre_eV": -2.88, "lower_mark_eV": -5.4, "upper_mark_eV": -0.2}, "Tl 6p": {"electrons_per_atom": 0.7, "centre_eV": -2.68, "lower_mark_eV": -5.9, "upper_mark_eV": -0.5}, "Te 5s": {"electrons_per_atom": 1.3, "centre_eV": -8.42, "lower_mark_eV": -11.0, "upper_mark_eV": -1.1}, "Te 5p": {"electrons_per_atom": 1.9, "centre_eV": -4.32, "lower_mark_eV": -6.7, "upper_mark_eV": -1.3}, "O 2p": {"electrons_per_atom": 5.0, "centre_eV": -2.75, "lower_mark_eV": -6.4, "upper_mark_eV": -0.8}}, "shares_within_0.3_eV_of_the_valence_band_top_percent": {"O 2p": 55, "Tl 6s": 29, "Te 5s": 5, "Tl 6p": 5, "Te 5p": 4, "the rest": 2}, "shares_within_0.3_eV_of_the_conduction_band_bottom_percent": {"Tl 6p": 37, "Te 5p": 30, "O 2p": 14, "Te 5s": 3, "Tl 6s": 1, "the rest": 16}, "shares_of_the_highest_filled_state_percent": {"O 2p": 54, "Tl 6s": 31, "Te 5s": 6, "Tl 6p": 5, "Te 5p": 2, "the rest": 2}, "shares_of_the_lowest_empty_state_percent": {"Tl 6p": 36, "Te 5p": 30, "O 2p": 14, "Te 5s": 3, "the rest": 16}}, "ground_state": {"method": "r²SCAN", "program": "our DFT code", "energy_above_hull_meV_per_atom": 0, "magnetic_order": "none"}, "run_times": {"this_property": ["Our DFT code, r²SCAN single point with density of states (24 atoms, 60 k-points, 480-point k-mesh for the density of states): 96 s on 16 vCPUs (AMD EPYC)."]}}